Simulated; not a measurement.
{"formula": "HfPdPtAu", "space_group": "I-4m2", "property": "phonon-limited electrical resistivity", "method": {"name": "Harmonic phonons and their coupling to the electrons by linear response in r²SCAN, without spin–orbit coupling, and then the Boltzmann equation, whose result our own script scales to the converged plasma energy", "program": "dft", "known_error": "In our tests it gave 0.35 to 1.6 times the measured resistivities of 37 compounds, and typically 0.85 times."}, "notes": ["Pd and Pt are ordered here on sites with like surroundings, over which a real sample may mix them at random. The resistivity is the ordered model's. Scattering by disorder is left out, and can far outweigh the phonons', so the disordered alloy's may be many times higher.", "The mesh of phonons stands for a supercell 11 Å wide. The electrons' smearing of 0.4 eV, with which the phonons were calculated, can hide a weak charge-density wave. For the sums over the Fermi surface, the phonons and their coupling were interpolated onto a much denser mesh.", "The resistivity that is given without an axis is the inverse of the conductivity's mean over directions, the mean free path is a mean too, and the plasma energy a root mean square.", "Spin–orbit coupling is left out, which may matter with Pt and Au.", "In our tests on 20 superconductors, λ in r²SCAN was typically 1.5 times the value inferred from experiment."], "caution": "Some of these results are doubtful; see the notes after them.", "values": {"resistivity_300K_microohm_cm": 8.5, "resistivity_by_axis_300K_microohm_cm": {"a": 10, "c": 6.3}, "resistivity_rise_300K_percent_per_K": 0.35, "resistivity_77K_microohm_cm": 1.6, "resistivity_of_8nm_wire_along_best_of_three_axes_300K_microohm_cm": 19, "current_weighted_mean_free_path_300K_nm": 19, "drude_lifetime_300K_fs": 25, "electronic_thermal_conductivity_by_wiedemann_franz_300K_W_per_m_K": 86, "plasma_energy_eV": 4.8, "plasma_energy_by_axis_eV": {"a": 4.4, "c": 5.5}, "root_mean_square_fermi_speed_1e6_m_per_s": 0.72, "states_of_both_spins_at_fermi_level_per_eV_per_atom": 0.28, "electron_phonon_coupling_lambda": 0.16, "transport_electron_phonon_coupling": 0.17, "phonon_energy_below_which_half_of_the_transport_coupling_lies_meV": 14, "phonon_energy_below_which_half_of_the_resistivity_at_77K_lies_meV": 13}, "structure": {"cell": {"a": 4.06, "c": 8.043}, "sites": [["Hf", "2a", 0, 0, 0], ["Pd", "2c", 0, 0.5, 0.25], ["Pt", "2d", 0, 0.5, 0.75], ["Au", "2b", 0, 0, 0.5]], "relaxed_in": "r²SCAN", "starting_structure": "a calculated one from the Alexandria database"}, "ground_state": {"method": "r²SCAN", "program": "dft", "energy_above_hull_meV_per_atom": 10, "magnetic_order": "none"}, "notes_on_the_results": {"notes": ["In μΩ cm, the resistivity is 1207 times the transport coupling, λ_tr, over the square of the plasma energy in eV, times 0.97 for how fully 300 K excites the phonons, and times 0.98 for the rest: the current favours the states that scatter least, and the bands change within kT of the Fermi level. The rise with temperature and the value at 77 K are by Ziman's formula, which at 77 K lay 10 to 80% above the full Boltzmann equation in our tests.", "The wire is a square one along c, the best of three directions at right angles, whose walls scatter every electron diffusely. Wires in other directions may differ: in our two tests on cubic metals, they gave up to 7% more in NiAl, and about twice as much in ReO₃.", "The mean free path isn't scaled to the converged plasma energy, and its convergence with the mesh for the Fermi surface wasn't checked. With an eighth of the points on the mesh for the Fermi surface, the resistivity comes out within 1%, and the wire's differs by under 1%. The full mesh's density of states is within 3% of the converged one. The phonons' own mesh wasn't refined. At q = (0.5, 0, 0.5) in the reciprocal axes of the cell that is given, where a distortion would double the primitive cell, the phonons are merely interpolated, so an instability there could be missed."]}, "run_times": {"this_property": ["r²SCAN single point (4 atoms, 128 k-points): 4 s on 4 vCPUs (AMD EPYC).", "r²SCAN relaxation (4 atoms, 600 k-points, 3 steps): 9 s on 4 vCPUs (AMD EPYC).", "r²SCAN relaxation (4 atoms, 3,456 k-points, 3 steps): 15 s on 16 vCPUs (Intel Xeon).", "r²SCAN DFPT electron–phonon coupling with its ground state, Boltzmann resistivity and Eliashberg equations (4 atoms, 432 k-points, 16-point q-mesh, 8,192-point fine k- and q-mesh): 68 min on 16 vCPUs (AMD EPYC).", "Together these used 18 vCPU-hours."]}}